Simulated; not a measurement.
{"formula": "CaCo2Ge2", "space_group": "I4/mmm", "property": "phonon-limited electrical resistivity", "method": {"name": "An attempt at harmonic phonons and their coupling to each spin's electrons by linear response in PBEsol, without spin–orbit coupling", "program": "dft", "known_error": "It leaves out magnons and disorder of the spins, and in our tests it gave 0.24 to 0.79 times the measured resistivities of seven magnets that are ordered at 300 K, and Fe's current a polarisation of 21%, against 77% measured in a film (arXiv:2412.20531)."}, "notes": ["It's in PBEsol since we don't run r²SCAN's linear response on magnets."], "caution": "The crystal's structure or ground state is in some doubt; see the notes after the results.", "values": {"resistivity_300K_microohm_cm": null}, "structure": {"cell": {"a": 3.946, "c": 10.279}, "sites": [["Ca", "2a", 0, 0, 0], ["Co", "4d", 0, 0.5, 0.25], ["Ge", "4e", 0, 0, 0.368]], "relaxed_in": "r²SCAN", "starting_structure": "a calculated one from the Materials Project"}, "ground_state": {"method": "r²SCAN", "program": "dft", "energy_above_hull_meV_per_atom": 0, "magnetic_order": "antiferromagnetic", "kind_of_order_is_decided_in_this_method": false}, "notes_on_the_results": {"notes": ["No value is given. PBEsol loses its moments, so the response would be of another state than the ground state's. Either state may be the real one.", "The remaining notes are on the crystal's structure and ground state.", "The magnetic order is undecided, since the lowest states are too close to rank with confidence. DFT often gives a metal weak moments that the real one lacks, so this one's may not be real."]}, "run_times": {"this_property": ["PBEsol single point, 3 runs (10 atoms): from 8 s (64 k-points, spin-polarised) to 18 s (588 k-points, spin-polarised) on 4 vCPUs (AMD EPYC), summing to 40 s.", "PBEsol relaxation (10 atoms, 256 k-points, 6 steps): 18 s on 4 vCPUs (AMD EPYC).", "Together these used 3.9 vCPU-minutes."]}}